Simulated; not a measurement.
{"formula": "AuAsSe", "space_group": "P2_1/c", "property": "electric field gradients and quadrupole couplings", "method": {"name": "r²SCAN+rVV10", "program": "dft", "known_error": "These runs use's own PAW data, which differ from the ground state's."}, "notes": ["The gradients are for atoms at rest. Vzz is the tensor's principal value of largest size. A coupling is the size of eQVzz/h, for the isotope's tabulated quadrupole moment Q (Stone, IAEA, INDC(NDS)-0833, 2021).", "Spin–orbit coupling is left out, which can move the gradients at and beside Au. In our tests it moved some heavy elements' by next to nothing, and Bi's in Bi₂Se₃ by over half.", "The remaining notes are on the crystal's structure and ground state.", "The crystal lies 21 meV per atom above another structure of this formula, one from our own calculations in space group Pbca."], "caution": "The crystal's structure or ground state is in some doubt; see the notes after the results.", "values": {"sites": {"Au": {"Vzz_1e21_V_per_m2": 30.9, "asymmetry": 0.54, "Vzz_axis": "at 89° to its shortest bond (to As)", "isotope": "197Au", "quadrupole_coupling_size_MHz": 409, "highest_NQR_line_MHz": 214}, "As": {"Vzz_1e21_V_per_m2": 15.0, "asymmetry": 0.09, "isotope": "75As", "quadrupole_coupling_size_MHz": 112, "highest_NQR_line_MHz": 56.3}, "Se": {"Vzz_1e21_V_per_m2": 22.2, "asymmetry": 0.53}}}, "structure": {"cell": {"a": 5.953, "b": 8.196, "c": 5.944, "beta": 99.18}, "sites": [["Au", "4e", 0.2458, 0.0046, 0.2429], ["As", "4e", 0.3613, 0.1008, 0.6404], ["Se", "4e", 0.1704, 0.6044, 0.3292]], "relaxed_in": "r²SCAN+rVV10", "starting_structure": "a guess, made by putting other elements into another crystal's structure, and relaxing or resizing it with learned potentials"}, "ground_state": {"method": "r²SCAN+rVV10", "program": "dft", "energy_above_hull_meV_per_atom": 21, "magnetic_order": "none"}, "notes_on_the_results": {"notes": ["By Löwdin's projections in the DFT code, Au's d orbitals hold 9.54 electrons, and dxy + dx²−y² − (dxz + dyz)/2 − dz² is −0.26, with z along the axis of Vzz. These counts move charge from anions to cations, so they compare only between sites with like neighbours, and to about 0.03 electron. A positive imbalance makes Vzz more positive, but uneven p orbitals, which aren't counted, often outweigh it.", "The gradient at Au is less sure than the known error says. Those of linear gold(I) were 11 to 38% too small, and those of square-planar gold(III) up to 1.9 mm/s off, most of all where the measured one is near zero.", "The remaining notes are on the crystal's structure and ground state.", "In r²SCAN+rVV10, a gap as narrow as this crystal's is often half the real one, or less."]}, "run_times": {"this_property": ["r²SCAN+rVV10 single point with electric field gradients (12 atoms, 150 k-points): 40 s on 4 vCPUs (Intel Xeon).", "r²SCAN+rVV10 single point (12 atoms, 150 k-points): 16 s on 16 vCPUs (AMD EPYC).", "Together these used 6.9 vCPU-minutes."]}}